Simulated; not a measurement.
{"formula": "V6AuAs", "space_group": "Pm-3", "property": "magnetic ordering temperature, exchange couplings and magnons", "method": {"name": "r²SCAN linear response, with a classical Monte Carlo", "program": "The DFT code and UppASD 6.0.2"}, "notes": ["The spins are turned slightly, with all the electrons free to relax, and the energy is mapped on E = −Σ J e·e over pairs of unit vectors, so a positive J favours parallel spins.", "The model leaves out anisotropy, which can hold a collinear order against a small gain.", "The Curie–Weiss temperature is much rougher than an ordering temperature, and can have the wrong sign where couplings compete.", "A coupling's neighbours are the number of such pairs that an atom of its first site has, on average.", "The values leave out spin–orbit coupling.", "The remaining notes are on the crystal's structure and ground state.", "r²SCAN can give a metal moments that are too large, or that the real one lacks, and can choose the wrong order."], "caution": "Some of these results are doubtful; see the notes after them.", "structure": {"cell": {"a": 4.834}, "sites": [["V", "6f", 0.2548, 0, 0.5], ["Au", "1a", 0, 0, 0], ["As", "1b", 0.5, 0.5, 0.5]], "relaxed_in": "r²SCAN", "starting_structure": "a calculated one from the Open Quantum Materials Database"}, "values": {"neel_temperature_K": null, "mean_field_temperature_K": null, "curie_weiss_temperature_K": -1010, "model_keeps_the_order": false, "magnon_bandwidth_meV": null, "mean_spins_with_what_they_induce_μB": {"V": 1.39}, "chief_couplings": [{"pair": "V–V", "distance_Å": 2.37, "neighbours": 1, "spins": "opposed", "J_meV": -102.4}, {"pair": "V–V", "distance_Å": 2.46, "neighbours": 1, "spins": "opposed", "J_meV": -43.0}, {"pair": "V–V", "distance_Å": 2.96, "neighbours": 8, "spins": "half opposed", "J_meV": {"from": -35.3, "to": -10.4}}, {"pair": "V–V", "distance_Å": 4.5, "neighbours": 8, "spins": "half opposed", "J_meV": {"from": -2.9, "to": 0.2}}, {"pair": "V–V", "distance_Å": 4.55, "neighbours": 2, "spins": "opposed", "J_meV": -5.8}, {"pair": "V–V", "distance_Å": 4.55, "neighbours": 4, "spins": "half opposed", "J_meV": -3.7}, {"pair": "V–V", "distance_Å": 4.55, "neighbours": 2, "spins": "parallel", "J_meV": -1.2}, {"pair": "V–V", "distance_Å": 4.83, "neighbours": 2, "spins": "parallel", "J_meV": 7.3}, {"pair": "V–V", "distance_Å": 4.83, "neighbours": 4, "spins": "parallel", "J_meV": -1.5}]}, "ground_state": {"method": "r²SCAN", "program": "dft", "energy_above_hull_meV_per_atom": 37, "magnetic_order": "antiferromagnetic"}, "notes_on_the_results": {"notes": ["The state that began with all its spins parallel has moments of quite other sizes, and lies 19 meV per spin above this order in r²SCAN, which is far less than in the model. So its spins don't follow the model, and none of these values can be relied on.", "In this calculation it is a metal.", "All of one atom's couplings add up to: V +203 meV. In such a sum each counts as positive where it favours this order. The model fades them out between 12 and 24 Å, and each sum is of the faded ones, though the chief couplings are given whole. Pairs that the crystal's symmetry relates have different couplings in this order, which no Heisenberg model on a rigid lattice would give. One cause may be that the order strains the cell, so that the pairs' lengths differ from those listed by up to 0.07 Å. The couplings are therefore averaged for all but the magnons, and then add up to: V +155 meV. In the model, parallel spins lie 208 meV per spin above this order, with the structure held.", "Cooled in UppASD, the model ends in a spiral or canted state, 8.5 meV per spin below this order. That gain is 9.9% of the cooled state's energy. In that state the V–V pairs at 2.96 Å that are opposed in this order have a mean cosine of 0.00, and the V–V pairs at 2.96 Å that are parallel in this order have a mean cosine of 0.00.", "In a classical Monte Carlo (UppASD) the cooled state orders at 222 K, against 664 K in mean field. Since that state isn't the collinear order that was calculated, neither of its temperatures is given as a value. Couplings from small turns may not hold so far from the calculated order, so they suggest only that turning some spins would lower it.", "The response is on a k-mesh of 864 points, with a smearing of 0.1 eV.", "A metal's distant couplings converge slowly. In our test on 142 metals of up to 16 atoms, by the force theorem, a k-mesh 1.5 times as fine, with the couplings faded out by 36 Å, changed the mean-field temperature by a median 1%. It changed those stiffnesses and magnon speeds that we would give as values by a median 3%, and one in ten by over 14%, and it reversed the order's stability against small turns in 9 of the metals.", "The remaining notes are on the crystal's structure and ground state.", "In its magnetic order, a distortion strains the crystal by up to 0.7% and shifts atoms by up to 0.05 Å, which is averaged out in the structure that is given."]}, "run_times": {"this_property": ["r²SCAN single point (8 atoms, 128 k-points, spin-polarised, light settings): 12 s on 4 vCPUs (AMD EPYC).", "r²SCAN single point with exchange couplings (8 atoms, 864 k-points, spin-polarised): 31 min on 8 vCPUs (Intel Xeon).", "UppASD, classical Heisenberg Monte Carlo temperature scan with the model's ground state and spin waves (6 spins and 9,096 couplings per cell, supercells of some thousands of spins): 14 min on 4 vCPUs (AMD EPYC).", "Together these used 5.0 vCPU-hours."]}}